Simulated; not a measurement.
{"material": "amorphous Ti₀.₈B₀.₂O₁.₆₃N₀.₁₈ on monolayer WS₂", "family": "amorphous insulators on monolayer channels", "design": {"channel": "WS2", "host": "Ti", "guest": "B", "share": 0.2, "nitrogen": 0.1}, "what": "one cell of amorphous Ti₀.₈B₀.₂O₁.₆₃N₀.₁₈", "formula": "Ti32B8N8O64", "method": "Quenched from the melt with the learned potential PET-MAD, which also gave the vibrations, and relaxed with its cell in r²SCAN (our DFT code). The gap with vibrations is from one snapshot, so its difference from the gap at rest is noisy. A gap is at Γ. It passes over one filled level for every 20 anions, and up to as many empty ones that are spread over fewer than ten atoms. The number of empty levels that are passed over is 0 in r²SCAN, 0 in HSE06, and in dielectric-dependent PBE0 0 at rest and 4 in the snapshot. So those four gaps may not all end on the same level. With no empty level passed over in each, and the same filled ones, the gaps would be 2.92, 3.94, 4.59 and 4.02 eV. Our DFT code is version 0.2.0, and VASP is version 6.6.1, in our patched build r10. PET-MAD gives forces in two ways, as the gradient of its energy and by a quicker direct prediction, which needn't agree with it. This cell was quenched with the gradient, and the glasses in the method's own check against measurements with the direct forces. The optical permittivity is from r²SCAN in VASP.", "check_against_measurements": {"summary": "This method failed its check, against 20 barriers for holes by photoemission on MoS₂ and WS₂ of one or more layers. A change of insulator was 1.31 eV off (root mean square), where 0.5 was allowed and predicting no change gives 1.28. The values were 1.0 eV off, and the worst, one each of TiO₂ and ZnO, 2.5 eV. Three changes of channel on silica were 0.95 eV off, against 0.57. Six conduction edges by internal photoemission were from 0.4 eV too low to 1.4 eV too high. These figures are from before hydrogen was tethered to the anions in the melt. The channel's gap, which the barrier for electrons subtracts, is unchecked, as are the density, the permittivity and the bonds.", "properties": {}}, "caveats": ["By our own rule, a cell is partly crystallised if its cations' strongest Bragg peak is over half a perfect crystal's. Glassy ones have 0.15 to 0.4 of it, and some lie between.", "The hybrid's gaps of these glasses can miss those of real films by about 2 eV either way. Silica's is 9.9 eV against a measured 8.9 (Afanas'ev and Stesmans, 2000)."], "quench_ps": 14.7, "partly_crystallised": false, "density_g_cm3": 2.93, "optical_permittivity_zz": 4.215, "gap_ev": {"r2scan": 2.918, "hse06": 3.943, "dielectric_dependent_pbe0": 4.591, "dielectric_dependent_pbe0_with_vibrations": null}, "cations": {"B": {"anions_around": 3.0, "median_bond_angstrom": 1.382}, "Ti": {"anions_around": 5.156, "median_bond_angstrom": 1.908}}, "largest_force_left_ev_angstrom": 0.044, "structure_from_learned_potential": {"lattice_angstrom": [[11.578, 0.0, 0.0], [0.0, 11.578, 0.0], [0.0, 0.0, 11.578]], "sites_fractional": [["N", 0.7138, 0.1275, 0.5919], ["O", 0.717, 0.9368, 0.9024], ["O", 0.606, 0.4269, 0.9378], ["Ti", 0.7763, 0.5091, 0.6327], ["Ti", 0.427, 0.891, 0.7639], ["O", 0.5064, 0.7585, 0.7442], ["N", 0.8416, 0.5094, 0.3581], ["Ti", 0.2958, 0.8372, 0.9749], ["Ti", 0.2763, 0.5598, 0.097], ["O", 0.2394, 0.6884, 0.0105], ["B", 0.8033, 0.0467, 0.6127], ["O", 0.9267, 0.7117, 0.9656], ["O", 0.8286, 0.5237, 0.7946], ["Ti", 0.9431, 0.6343, 0.8221], ["Ti", 0.879, 0.7984, 0.6056], ["Ti", 0.2466, 0.9924, 0.5713], ["Ti", 0.3438, 0.74, 0.4479], ["O", 0.5789, 0.5528, 0.3599], ["Ti", 0.3193, 0.278, 0.4677], ["O", 0.433, 0.3581, 0.3901], ["O", 0.3652, 0.4691, 0.9934], ["O", 0.5361, 0.6669, 0.0143], ["Ti", 0.4365, 0.4783, 0.2877], ["Ti", 0.155, 0.1027, 0.0032], ["O", 0.4103, 0.5106, 0.7315], ["O", 0.883, 0.2643, 0.4397], ["O", 0.0035, 0.137, 0.0129], ["B", 0.4585, 0.2676, 0.6565], ["O", 0.2968, 0.6758, 0.6057], ["O", 0.5888, 0.9548, 0.4841], ["O", 0.2282, 0.4249, 0.767], ["O", 0.219, 0.844, 0.4984], ["O", 0.7929, 0.9761, 0.3166], ["O", 0.8461, 0.3195, 0.9717], ["O", 0.9628, 0.9497, 0.8624], ["Ti", 0.8009, 0.273, 0.5769], ["Ti", 0.0191, 0.9882, 0.7163], ["O", 0.4021, 0.8356, 0.3461], ["O", 0.2894, 0.8305, 0.8143], ["O", 0.3683, 0.0558, 0.2369], ["O", 0.1332, 0.4097, 0.046], ["Ti", 0.7036, 0.8814, 0.4072], ["O", 0.9112, 0.0863, 0.6461], ["O", 0.8612, 0.6293, 0.5755], ["N", 0.4117, 0.8195, 0.1062], ["O", 0.2205, 0.2118, 0.9024], ["Ti", 0.1506, 0.3447, 0.8748], ["Ti", 0.461, 0.9209, 0.2154], ["O", 0.0138, 0.4894, 0.907], ["O", 0.073, 0.413, 0.318], ["Ti", 0.8493, 0.8586, 0.9105], ["O", 0.4363, 0.9423, 0.9196], ["O", 0.2845, 0.4271, 0.2217], ["O", 0.0243, 0.2855, 0.8087], ["O", 0.5994, 0.1673, 0.945], ["B", 0.0427, 0.4835, 0.0204], ["Ti", 0.9125, 0.359, 0.3222], ["N", 0.412, 0.6084, 0.1643], ["B", 0.4589, 0.7044, 0.0966], ["O", 0.3598, 0.3339, 0.64], ["N", 0.026, 0.8522, 0.631], ["Ti", 0.5662, 0.0575, 0.6015], ["O", 0.165, 0.0351, 0.7016], ["O", 0.7848, 0.9284, 0.5985], ["O", 0.8744, 0.7975, 0.4427], ["O", 0.5809, 0.9921, 0.0971], ["O", 0.8113, 0.8471, 0.0898], ["O", 0.6154, 0.8775, 0.2676], ["O", 0.2617, 0.2243, 0.3155], ["O", 0.1543, 0.6042, 0.2211], ["Ti", 0.1438, 0.7149, 0.5998], ["Ti", 0.8879, 0.2172, 0.0853], ["Ti", 0.8624, 0.694, 0.1174], ["Ti", 0.5816, 0.013, 0.9357], ["O", 0.2216, 0.3961, 0.4771], ["O", 0.7844, 0.3489, 0.2181], ["B", 0.288, 0.1398, 0.2304], ["Ti", 0.488, 0.6293, 0.6625], ["O", 0.8962, 0.3876, 0.6483], ["B", 0.0424, 0.6169, 0.1955], ["O", 0.5572, 0.0086, 0.7537], ["Ti", 0.177, 0.522, 0.3854], ["O", 0.7594, 0.2829, 0.7694], ["O", 0.064, 0.6493, 0.7301], ["O", 0.7883, 0.1032, 0.1188], ["B", 0.5862, 0.6511, 0.4262], ["Ti", 0.7304, 0.966, 0.1723], ["O", 0.3916, 0.9611, 0.6201], ["Ti", 0.7134, 0.4858, 0.2573], ["O", 0.5525, 0.4331, 0.1816], ["N", 0.0837, 0.6272, 0.4697], ["O", 0.2594, 0.1266, 0.5038], ["O", 0.9945, 0.2695, 0.1969], ["O", 0.9913, 0.5508, 0.1035], ["O", 0.3246, 0.5948, 0.3785], ["O", 0.6779, 0.7197, 0.4214], ["Ti", 0.5103, 0.5064, 0.0357], ["O", 0.5212, 0.2804, 0.7515], ["O", 0.6323, 0.5738, 0.6618], ["O", 0.195, 0.9495, 0.0096], ["Ti", 0.924, 0.6477, 0.4081], ["Ti", 0.1618, 0.3148, 0.2069], ["B", 0.332, 0.4281, 0.7149], ["O", 0.7049, 0.3885, 0.5481], ["O", 0.4948, 0.6789, 0.5021], ["O", 0.8472, 0.7623, 0.7742], ["Ti", 0.8891, 0.3648, 0.8215], ["O", 0.4741, 0.1911, 0.5687], ["N", 0.2122, 0.1694, 0.1356], ["N", 0.9602, 0.6937, 0.2452], ["O", 0.745, 0.5966, 0.1486], ["Ti", 0.6307, 0.2934, 0.8627]]}, "structure_after_r2scan": {"lattice_angstrom": [[11.547, 0.136, 0.426], [0.136, 11.337, -0.069], [0.426, -0.069, 11.94]], "sites_fractional": [["N", 0.7192, 0.1298, 0.5958], ["O", 0.7085, 0.9384, 0.9054], ["O", 0.6165, 0.4263, 0.9245], ["Ti", 0.7854, 0.5003, 0.6419], ["Ti", 0.4238, 0.896, 0.7692], ["O", 0.5092, 0.764, 0.7355], ["N", 0.8395, 0.5128, 0.3518], ["Ti", 0.2961, 0.8334, 0.9822], ["Ti", 0.2854, 0.5545, 0.0968], ["O", 0.2441, 0.6824, 0.0145], ["B", 0.8083, 0.0581, 0.6344], ["O", 0.928, 0.7145, 0.9627], ["O", 0.8374, 0.5127, 0.8008], ["Ti", 0.9481, 0.6244, 0.8268], ["Ti", 0.8642, 0.799, 0.62], ["Ti", 0.2547, 0.9926, 0.5717], ["Ti", 0.3493, 0.7337, 0.4503], ["O", 0.5764, 0.5393, 0.3543], ["Ti", 0.3081, 0.284, 0.4584], ["O", 0.4274, 0.3482, 0.3737], ["O", 0.3835, 0.4658, 0.9937], ["O", 0.5446, 0.67, 0.0148], ["Ti", 0.4376, 0.4732, 0.2772], ["Ti", 0.1527, 0.0989, 0.0138], ["O", 0.4009, 0.5217, 0.7214], ["O", 0.8942, 0.2586, 0.4288], ["O", 0.0013, 0.1357, 0.0251], ["B", 0.4634, 0.2722, 0.6395], ["O", 0.2769, 0.668, 0.5921], ["O", 0.613, 0.9365, 0.5047], ["O", 0.2356, 0.4089, 0.7669], ["O", 0.2239, 0.8491, 0.4991], ["O", 0.7947, 0.9729, 0.3003], ["O", 0.859, 0.33, 0.9826], ["O", 0.9549, 0.9533, 0.8565], ["Ti", 0.8203, 0.2649, 0.5681], ["Ti", 0.0054, 0.989, 0.7102], ["O", 0.4091, 0.827, 0.3467], ["O", 0.291, 0.8298, 0.826], ["O", 0.3577, 0.0528, 0.247], ["O", 0.1437, 0.413, 0.0446], ["Ti", 0.7046, 0.8761, 0.392], ["O", 0.9165, 0.1086, 0.642], ["O", 0.851, 0.6268, 0.5725], ["N", 0.4068, 0.8209, 0.1101], ["O", 0.2176, 0.2008, 0.9068], ["Ti", 0.1488, 0.3369, 0.8746], ["Ti", 0.4549, 0.9208, 0.2168], ["O", 0.0299, 0.4949, 0.9127], ["O", 0.0746, 0.4146, 0.3188], ["Ti", 0.843, 0.8579, 0.9079], ["O", 0.431, 0.9407, 0.9253], ["O", 0.2907, 0.4238, 0.215], ["O", 0.026, 0.2795, 0.8121], ["O", 0.5672, 0.1749, 0.945], ["B", 0.0572, 0.4935, 0.0209], ["Ti", 0.9182, 0.362, 0.3182], ["N", 0.4137, 0.6077, 0.1635], ["B", 0.4609, 0.7059, 0.0967], ["O", 0.3691, 0.3457, 0.617], ["N", 0.0132, 0.8479, 0.6251], ["Ti", 0.5746, 0.055, 0.6102], ["O", 0.1547, 0.0247, 0.6953], ["O", 0.7981, 0.9421, 0.6654], ["O", 0.8488, 0.811, 0.4601], ["O", 0.5718, 0.9961, 0.0986], ["O", 0.807, 0.8538, 0.0842], ["O", 0.6091, 0.891, 0.2679], ["O", 0.242, 0.2258, 0.3174], ["O", 0.1552, 0.6081, 0.2252], ["Ti", 0.1282, 0.7129, 0.588], ["Ti", 0.882, 0.2292, 0.0945], ["Ti", 0.8685, 0.7024, 0.1164], ["Ti", 0.5696, 0.0149, 0.9444], ["O", 0.2097, 0.4054, 0.4771], ["O", 0.7914, 0.3461, 0.2186], ["B", 0.2771, 0.1385, 0.2359], ["Ti", 0.5017, 0.6278, 0.6612], ["O", 0.8995, 0.3716, 0.6533], ["B", 0.0463, 0.6291, 0.1982], ["O", 0.5512, 0.0158, 0.7578], ["Ti", 0.1716, 0.5288, 0.3809], ["O", 0.7591, 0.2629, 0.7926], ["O", 0.0574, 0.6386, 0.7173], ["O", 0.7741, 0.1173, 0.1165], ["B", 0.5884, 0.6412, 0.4152], ["Ti", 0.7236, 0.9754, 0.1684], ["O", 0.393, 0.9592, 0.6275], ["Ti", 0.7189, 0.489, 0.253], ["O", 0.5628, 0.4321, 0.1721], ["N", 0.0664, 0.6353, 0.4575], ["O", 0.2676, 0.1307, 0.5063], ["O", 0.9991, 0.279, 0.1911], ["O", 0.0049, 0.5676, 0.1028], ["O", 0.3255, 0.5917, 0.3756], ["O", 0.6798, 0.7081, 0.3897], ["Ti", 0.5245, 0.506, 0.0341], ["O", 0.5156, 0.2903, 0.7348], ["O", 0.638, 0.5659, 0.6819], ["O", 0.185, 0.9411, 0.0215], ["Ti", 0.9081, 0.6577, 0.4052], ["Ti", 0.163, 0.3176, 0.2016], ["B", 0.3336, 0.4302, 0.7035], ["O", 0.7206, 0.3884, 0.5539], ["O", 0.5031, 0.6699, 0.5026], ["O", 0.8446, 0.7502, 0.782], ["Ti", 0.8822, 0.3502, 0.8289], ["O", 0.4875, 0.1844, 0.5637], ["N", 0.2141, 0.1663, 0.1392], ["N", 0.9551, 0.7049, 0.2467], ["O", 0.7543, 0.5998, 0.1454], ["Ti", 0.6103, 0.289, 0.851]]}, "notes_on_the_results": {"why_null": "Values of dielectric_dependent_pbe0_with_vibrations that aren't known to be sound are left out."}, "run_times": ["r²SCAN and HSE06 on the channel in our DFT code, 2 runs (3 to 12 atoms): 22 to 28 s each on 16 vCPUs (AMD EPYC, Intel Xeon).", "melt and quench of the film with PET-MAD, 16 runs (138 atoms): 1,077 to 2,976 s each on 4 vCPUs (AMD EPYC, Intel Xeon).", "relaxation of the sheet on the film with PET-MAD and D3, 16 runs (174 atoms): 330 to 951 s each on 4 vCPUs (AMD EPYC, Intel Xeon).", "r²SCAN+rVV10 relaxation of the stack in our DFT code, 16 runs (174 atoms): 72 to 234 s each on 16 vCPUs (AMD EPYC, Intel Xeon).", "melt, quench and vibrations of the glass with PET-MAD, on its energy's gradient, 6 runs (112 atoms): 3,371 to 3,524 s each on 4 vCPUs (AMD EPYC).", "r²SCAN relaxation of the glass in our DFT code, 6 runs (112 atoms): 253 to 934 s each on 16 vCPUs (AMD EPYC, Intel Xeon).", "levels of the glass in our DFT code, once with HSE06 and twice with dielectric-dependent PBE0, 6 runs (112 atoms): 354 to 699 s each on 16 vCPUs (AMD EPYC, Intel Xeon)."]}